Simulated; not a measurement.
{"formula": "La2MnIr3Sb4", "space_group": "P-4m2", "property": "relaxed structure and formation energy", "method": {"name": "r²SCAN", "program": "our DFT code", "known_error": "On magnetic metals in our tests, it missed measured formation enthalpies by 0.08 eV per atom and volumes by 2% on average. Its competing phases and elements may have used any of our builds. Put on one zero, their energies agreed within 0.13 meV per atom in nine of ten, but about one magnetic run in fifty ended in another state."}, "notes": ["A learned potential took the relaxation's first steps, and DFT finished it. No distortion of lower symmetry was looked for, except any that an order of spins or orbitals brings, so the crystal may be unstable against one.", "The values with spin–orbit coupling rest on a further run, with no atom moved and the spins started along c. All the others leave it out. In our tests on six compounds, our DFT code and VASP differed by 0.01 eV per atom on average in the coupling's effect on the formation energy.", "The hull is built from a list of measured and predicted phases of these elements, in the same method. Most of those were relaxed by a learned potential and then loosely by DFT, which in a few left the potential's cell as it was.", "In our tests the cohesive energies of 22 transition metals missed by 0.4 eV per atom on average, and a compound carries its elements' errors in proportion.", "The states at the Fermi level are averaged over about 0.1 eV.", "A label such as Ir1 counts that element's sites, in the structure's order.", "Our list of phases has no other structure of this formula, so none was compared.", "r²SCAN can give a metal moments that are too large, or that the real one lacks, and can choose the wrong order."], "caution": "Some of these results are doubtful; see the notes after them.", "structure": {"cell": {"a": 4.569, "c": 10.684}, "sites": [["La", "2g", 0, 0.5, 0.252], ["Mn", "1a", 0, 0, 0], ["Ir", "1b", 0.5, 0.5, 0], ["Ir", "2g", 0, 0.5, 0.6189], ["Sb", "1c", 0.5, 0.5, 0.5], ["Sb", "1d", 0, 0, 0.5], ["Sb", "2g", 0, 0.5, 0.8644]], "relaxed_in": "r²SCAN", "before_relaxation": {"source": "a calculated one from the Alexandria database", "space_group": "P-4m2", "cell": {"a": 4.577, "c": 10.717}, "sites": [["La", "2g", 0, 0.5, 0.2489], ["Mn", "1a", 0, 0, 0], ["Ir", "1b", 0.5, 0.5, 0], ["Ir", "2g", 0, 0.5, 0.6218], ["Sb", "1c", 0.5, 0.5, 0.5], ["Sb", "1d", 0, 0, 0.5], ["Sb", "2g", 0, 0.5, 0.8664]]}}, "values": {"formation_energy_eV_per_atom": -0.757, "energy_above_hull_meV_per_atom": 97, "cohesive_energy_eV_per_atom": 5.02, "band_gap_eV": 0.0, "states_at_fermi_level_per_eV_per_atom": 0.42, "unenhanced_sommerfeld_coefficient_mJ_per_K2_per_mol_of_atoms": 0.99, "density_g_per_cm3": 10.4, "volume_Å3_per_atom": 22.3, "magnetic_order": "ferromagnetic", "kind_of_order_is_decided_in_this_method": false, "net_moment_μB_per_formula_unit": 4.04, "formation_energy_with_spin_orbit_eV_per_atom": -0.742, "band_gap_with_spin_orbit_eV": 0.0, "states_at_fermi_level_with_spin_orbit_per_eV_per_atom": 0.43, "dimensions_of_bonding": 3, "is_polar": false, "nearest_neighbours_Å": {"Ir–Sb": 2.61, "Mn–Sb": 2.71, "La–Sb": 3.46}, "neighbours": {"La": "8 Sb (4 at 3.46 and 4 at 3.50 Å), 6 Ir (4 at 3.51 and 2 at 3.53 Å) and 2 Mn at 3.53 Å [1 more Sb at 4.14 Å]", "Mn": "4 Sb at 2.71 Å, 4 Ir at 3.23 Å and 4 La at 3.53 Å", "Ir1": "4 Sb at 2.71 Å, 4 Mn at 3.23 Å and 4 La at 3.53 Å", "Ir2": "5 Sb (4 at 2.61 and 1 at 2.62 Å) and 4 La at 3.51 Å", "Sb1 and Sb2": "4 Ir at 2.61 Å, 4 Sb at 3.23 Å and 4 La at 3.50 Å", "Sb3": "3 Ir (1 at 2.62 and 2 at 2.71 Å), 2 Mn at 2.71 Å and 4 La at 3.46 Å [1 more La at 4.14 Å]"}, "lowest_mixture_of_other_formulas": [{"formula": "La2Ir3Sb4", "space_group": "Pnma", "share_of_atoms": 0.45, "formation_energy_eV_per_atom": -0.86, "structure_is_from": "the Materials Project"}, {"formula": "MnIr", "space_group": "P4/mmm", "share_of_atoms": 0.2, "formation_energy_eV_per_atom": -0.471, "structure_is_by_analogy": true}, {"formula": "LaSb", "space_group": "Fm-3m", "share_of_atoms": 0.2, "formation_energy_eV_per_atom": -1.534, "structure_is_from": "the Materials Project"}, {"formula": "IrSb2", "space_group": "P2_1/c", "share_of_atoms": 0.15, "formation_energy_eV_per_atom": -0.434, "structure_is_from": "the Materials Project"}], "energy_above_that_mixture_meV_per_atom": 97}, "notes_on_the_results": {"notes": ["The formation energy is relative to double hcp La, antiferromagnetic δ-Mn (lower in r²SCAN than its usual form), fcc Ir and rhombohedral Sb.", "The magnetic order is undecided, since the lowest states are too close to rank with confidence."]}, "run_times": {"relaxation_and_ground_state": ["The learned potential PET-OMat, first guess at the structure, which DFT may not use (10 atoms): 10 s on 4 vCPUs (AMD EPYC).", "Our DFT code, r²SCAN single point, 5 runs (10 atoms, spin-polarised): from 24 s (75 k-points) to 57 s (256 k-points, light settings) on 4 vCPUs (Intel Xeon), summing to 3.6 min.", "Our DFT code, r²SCAN single point, 11 runs (spin-polarised): from 12 s (10 atoms, 384 k-points) to 3.8 min (40 atoms, 128 k-points) on 16 vCPUs, summing to 12 min.", "Our DFT code, r²SCAN relaxation, 2 runs (spin-polarised, 5 steps): 29 s (10 atoms, 192 k-points) and 4.4 min (40 atoms, 40 k-points) on 16 vCPUs (Intel Xeon).", "Our DFT code, r²SCAN relaxation (40 atoms, 40 k-points, spin-polarised, 4 steps): 39 min on 32 vCPUs (Intel Xeon).", "Our DFT code, r²SCAN single point (40 atoms, 112 k-points, spin-polarised): 17 min on 32 vCPUs (Intel Xeon).", "Our DFT code, r²SCAN single point (20 atoms, 243 k-points, spin-polarised): 3.7 min on 16 vCPUs (AMD EPYC).", "Our DFT code, r²SCAN single point with band energies (10 atoms, 512 k-points, bands at 121 k-points, spin-polarised): 94 s on 16 vCPUs (Intel Xeon).", "Our DFT code, r²SCAN single point with density of states (10 atoms, 147 k-points, 1,176-point k-mesh for the density of states, spin-polarised): 48 s on 16 vCPUs (Intel Xeon).", "Our DFT code, r²SCAN+SOC single point with density of states (10 atoms, 147 k-points, 1,176-point k-mesh for the density of states): 41 s on 16 vCPUs (AMD EPYC).", "Together these used 37 vCPU-hours."]}}